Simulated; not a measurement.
{"formula": "V5S4", "space_group": "I4/m", "property": "relaxed structure and formation energy", "method": {"name": "r²SCAN", "program": "dft", "known_error": "On magnetic metals in our tests, it missed measured formation enthalpies by 0.08 eV per atom and volumes by 2% on average. Its competing phases and elements may have used any of our builds. Put on one zero, their energies agreed within 0.13 meV per atom in nine of ten, but about one magnetic run in fifty ended in another state."}, "notes": ["The hull is built from a list of measured and predicted phases of these elements, in the same method. Most of those were relaxed by a learned potential and then loosely by DFT, which in a few left the potential's cell as it was.", "In our tests the cohesive energies of 22 transition metals missed by 0.4 eV per atom on average, and a compound carries its elements' errors in proportion.", "The states at the Fermi level are averaged over about 0.1 eV.", "A label such as V1 counts that element's sites, in the structure's order.", "The formation energy is relative to bcc V and orthorhombic S₈.", "Our list of phases has no other structure of this formula, so none was compared.", "r²SCAN can give a metal moments that are too large, or that the real one lacks, and can choose the wrong order."], "caution": "Some of these results are doubtful; see the notes after them.", "structure": {"cell": {"a": 9.061, "c": 3.248}, "sites": [["V", "2a", 0, 0, 0], ["V", "8h", 0.3017, 0.3799, 0], ["S", "8h", 0.0641, 0.2697, 0]], "relaxed_in": "r²SCAN", "before_relaxation": {"source": "a measured one from the Crystallography Open Database", "space_group": "I4/m", "cell": {"a": 8.988, "c": 3.224}, "sites": [["V", "2a", 0, 0, 0], ["V", "8h", 0.31, 0.38, 0], ["S", "8h", 0.06, 0.28, 0]]}}, "values": {"formation_energy_eV_per_atom": -1.077, "energy_above_hull_meV_per_atom": 96, "cohesive_energy_eV_per_atom": 4.99, "band_gap_eV": 0.0, "states_at_fermi_level_per_eV_per_atom": 0.29, "unenhanced_sommerfeld_coefficient_mJ_per_K2_per_mol_of_atoms": 0.68, "density_g_per_cm3": 4.77, "volume_Å3_per_atom": 14.82, "magnetic_order": "antiferromagnetic", "kind_of_order_is_decided_in_this_method": true, "net_moment_μB_per_formula_unit": 0.0, "dimensions_of_bonding": 3, "is_polar": false, "nearest_neighbours_Å": {"V–S": 2.37}, "neighbours": {"V1": "4 S at 2.51 Å and 10 V (8 at 2.66 and 2 at 3.25 Å)", "V2": "5 S (1 at 2.37, 2 at 2.42 and 2 at 2.44 Å) and 8 V at 2.66 to 3.25 Å", "S": "6 V at 2.37 to 2.51 Å"}, "lowest_mixture_of_other_formulas": [{"formula": "VS", "space_group": "P6_3/mmc", "share_of_atoms": 0.889, "formation_energy_eV_per_atom": -1.319, "structure_is_from": "the Materials Project"}, {"formula": "V", "share_of_atoms": 0.111}], "energy_above_that_mixture_meV_per_atom": 96}, "measured": ["Measured at an unlisted temperature: a = 8.988 Å and c = 3.224 Å (Revue de Chimie Minerale 6, 215, 1969; COD 1537350). The relaxed volume is 2.4% larger. In the measured cell, the relaxed fractional coordinates put every atom within 0.10 Å of its measured place. One V atom's 4 nearest S in the measured crystal lie at a mean of 2.57 Å, and in the relaxed one the same atoms lie at a mean of 2.51 Å. Either the calculation or the measurement may be at fault, since published coordinates are often much less sure than the cell.", "Measured: volume 14.47 Å³/atom (diffraction)."], "notes_on_the_results": {"notes": ["A learned potential took the relaxation's first steps, and DFT finished it. Its relaxation looked for no distortion of lower symmetry, except any that an order of spins or orbitals brings. A separate calculation of its harmonic phonons, in the same method, gave an imaginary mode. That may mean that the crystal would distort at 0 K, but in a metal or a magnet it can also be only an error of that calculation. These values are for the structure as given.", "Through its 4 S, V1 shares edges with 8 V, and corners with 4 V (V–S–V 128°). Through its 5 S, V2 shares edges with 8 V, and corners with 9 V (V–S–V 128 to 138°).", "The relaxed crystal is itself among the listed phases, one from the Materials Project, and the Materials Project or the COD lists a sample in its space group.", "Its electrons could fill whole bands, but these overlap the next by at least 0.72 eV."]}, "run_times": {"relaxation_and_ground_state": ["r²SCAN single point, 5 runs (9 atoms): from 8 s (375 k-points, light settings) to 23 s (375 k-points, spin-polarised, light settings) on 4 vCPUs (AMD EPYC), summing to 67 s.", "r²SCAN single point, 10 runs (spin-polarised): from 6 s (18 atoms, 162 k-points, light settings) to 24 s (18 atoms, 192 k-points, light settings) on 16 vCPUs (AMD EPYC), summing to 2.4 min.", "r²SCAN relaxation, 5 runs (spin-polarised): from 14 s (18 atoms, 144 k-points, 7 steps) to 21 s (9 atoms, 324 k-points, 8 steps) on 16 vCPUs, summing to 90 s.", "r²SCAN single point, 4 runs (spin-polarised, light settings): from 16 s (18 atoms, 162 k-points) to 14 min (18 atoms, 324 k-points) on 16 vCPUs, summing to 16 min.", "r²SCAN single point, 3 runs (9 atoms, spin-polarised): from 18 s (81 k-points) to 51 s (384 k-points, light settings) on 4 vCPUs (AMD EPYC), summing to 1.9 min.", "r²SCAN single point with band energies (18 atoms, 324 k-points, bands at 125 k-points, spin-polarised): 41 s on 16 vCPUs (Intel Xeon).", "Together these used 5.8 vCPU-hours."]}}